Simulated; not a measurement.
{"formula": "(H3O)(HF)F", "space_group": "P2_1/c", "property": "relaxed structure and formation energy", "method": {"name": "r²SCAN+rVV10", "program": "dft", "known_error": "On molecular and organic crystals with hydrogen in our tests, none with a Hubbard U, it put 14 formation energies 0.1 eV per atom below their measured enthalpies, and made volumes 5% too small, on average. Its competing phases and elements may have used any of our builds. Put on one zero, their energies agreed within 0.13 meV per atom in nine of ten, but about one magnetic run in fifty ended in another state."}, "notes": ["The hull is built from a list of measured and predicted phases of these elements, in the same method. Most of those were relaxed by a learned potential and then loosely by DFT, which in a few left the potential's cell as it was.", "The formation energy leaves out zero-point energy, which matters with so much hydrogen.", "The cohesive energy is relative to free atoms, and not to free molecules.", "A label such as H1 counts that element's sites, in the structure's order.", "The formation energy is relative to O₂ molecules, H₂ molecules and F₂ molecules.", "Our list of phases has no other structure of this formula, so none was compared.", "In a crystal of molecules, the gap in r²SCAN+rVV10 was typically 35 to 45% narrower than by G₀W₀ in our tests."], "values": {"formation_energy_eV_per_atom": -1.46, "energy_above_hull_meV_per_atom": 0, "cohesive_energy_eV_per_atom": 3.46, "band_gap_eV": 7.94, "gap_is_direct": false, "least_direct_gap_eV": 8.18, "density_g_per_cm3": 1.82, "volume_Å3_per_atom": 7.57, "magnetic_order": "none", "dimensions_of_bonding": 0, "is_polar": false, "nearest_neighbours_Å": {"O–H": 1.0, "H–F": 1.01}, "neighbours": {"O": "3 H (1 at 1.00, 1 at 1.02 and 1 at 1.03 Å)", "H1 and H2": "1 O at 1.02 to 1.03 Å, facing 1 F at 1.43 to 1.46 Å (O–H···F 173 to 176°)", "H3": "1 O at 1.00 Å, facing 1 F at 1.56 Å (O–H···F 174°)", "H4": "1 F at 1.01 Å, facing 1 F at 1.33 Å (F–H···F 177°)", "F1": "1 H at 1.33 Å", "F2": "1 H at 1.01 Å"}, "lowest_mixture_of_other_formulas": [{"formula": "(H3O)(HF)3F", "space_group": "P-1", "share_of_atoms": 0.524, "formation_energy_eV_per_atom": -1.541, "structure_is_from": "the Materials Project"}, {"formula": "(H3O)F", "space_group": "Pnma", "share_of_atoms": 0.476, "formation_energy_eV_per_atom": -1.363, "structure_is_from": "the Materials Project"}], "energy_above_that_mixture_meV_per_atom": -4}, "measured": ["Measured at an unlisted temperature: a = 3.471 Å, b = 6.009 Å, c = 11.370 Å and β = 96.80° (Zeitschrift für Naturforschung B 44, 1359, 1989; COD 7223688). That crystal had deuterium in place of hydrogen. The relaxed volume is 9.9% smaller. In the measured cell, the relaxed fractional coordinates put every atom but H within 0.17 Å of its measured place, and every H within 0.31 Å. A measured place of H is often rough, above all where it was found with X-rays, which hardly see H and put it too near the atom that it is bonded to.", "Measured: volume 8.41 Å³/atom (diffraction)."], "structure": {"cell": {"a": 3.266, "b": 5.936, "c": 11.031, "beta": 97.35}, "sites": [["O", "4e", 0.0365, 0.1497, 0.3773], ["H", "4e", 0.111, 0.7054, 0.6544], ["H", "4e", 0.1769, 0.0793, 0.3092], ["H", "4e", 0.2403, 0.1864, 0.45], ["H", "4e", 0.4567, 0.1297, 0.1192], ["F", "4e", 0.3377, -0.0119, 0.2015], ["F", "4e", 0.4371, 0.7329, 0.4425]], "relaxed_in": "r²SCAN+rVV10", "before_relaxation": {"source": "a measured one, of the deuterated compound, from the Crystallography Open Database", "space_group": "P2_1/c", "cell": {"a": 3.471, "b": 6.009, "c": 11.37, "beta": 96.8}, "sites": [["O", "4e", 0.0376, 0.1622, 0.3697], ["H", "4e", 0.079, 0.708, 0.654], ["H", "4e", 0.15, 0.103, 0.311], ["H", "4e", 0.183, 0.191, 0.427], ["H", "4e", 0.453, 0.161, 0.108], ["F", "4e", 0.3044, 0.0056, 0.1953], ["F", "4e", 0.4712, 0.7484, 0.4461]]}}, "notes_on_the_results": {"notes": ["DFT reaches this structure both by itself and after a learned potential has taken the relaxation's first steps. No distortion of lower symmetry was looked for, except any that an order of spins or orbitals brings, so the crystal may be unstable against one.", "Its volume ends 10% smaller than in the measured structure from which it began. The calculation leaves out thermal and zero-point expansion.", "The strongest bonds, judged by their lengths, form separate H₃O and HF groups and single F atoms, and the shortest contact between those is H–F at 1.33 Å. Between atoms other than H it is F–F at 2.34 Å.", "No moments survive from a start with parallel spins.", "The band gap is indirect, from the zone-boundary point k = (0.5, 0, 0) to Γ. The least direct gap lies at Γ. Here k is in the reciprocal axes of the conventional cell."]}, "run_times": {"relaxation_and_ground_state": ["r²SCAN+rVV10 single point, 2 runs (28 atoms, 40 k-points, spin-polarised): 6 s each on 16 vCPUs (AMD EPYC).", "r²SCAN+rVV10 relaxation, 4 runs (28 atoms): from 8 s (30 k-points, 9 steps) to 10 s (40 k-points, 11 steps) on 16 vCPUs (AMD EPYC), summing to 34 s.", "r²SCAN+rVV10 single point with band energies, 2 runs (28 atoms, 48 k-points): 6 s (bands at 10 k-points) and 9 s (bands at 102 k-points) on 16 vCPUs (AMD EPYC).", "Together these used 16 vCPU-minutes."]}}